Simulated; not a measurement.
{"title": "On BaF₂(111), one Ba atom takes 2 Cl in exchange for the surface's halide", "sort": "ligand exchange", "process": "A model of a step in thermal atomic layer etching. Materials and reagents are varied systematically, so this pair needn't be a known or workable etch.", "surface": "BaF₂(111). The reacting atom is one of the top Ba atoms, chosen for its low coordination. It starts with 7 F as neighbours, of which no F is terminal.", "notation": "Each energy is that of its equation's right side less the left, so it's negative where energy is released. What isn't in square brackets is a gas.", "series": [{"series": "On fluorides and fluorinated surfaces, a metal atom takes 2 Cl in exchange for the surface's halide", "what_changes": "the surface", "here": "BaF₂(111)"}, {"series": "On the (111) face of a fluorite difluoride, a metal atom takes 2 Cl in exchange for the surface's halide", "what_changes": "the compound", "here": "BaF₂"}, {"series": "On BaF₂(111), one Ba atom takes 2 of an anionic ligand in exchange for the surface's halide", "what_changes": "the ligand", "here": "Cl"}, {"series": "On BaF₂(111), one Ba atom takes one Cl after another", "what_changes": "their number", "here": 2}, {"series": "On fluorides and fluorinated surfaces, a metal atom takes as many Cl as its valence", "what_changes": "the surface", "here": "BaF₂(111)"}], "method": {"slab": "The slab was cut from the crystal, at r²SCAN+rVV10's lattice, as a stoichiometric and nonpolar one whose ending the learned potential PET-MAD chose. Both its sides were relaxed in r²SCAN+rVV10 before its lowest atoms were held. For this record DFT relaxed all but the 18 held atoms of the slab's 81 (Ba₂₇F₅₄), in a periodic cell of 13.07 by 13.07 Å at 60° (1.48 nm²) that is 27.5 Å high.", "dft": "Plane-wave PAW DFT in our DFT code, with a cutoff of 570 eV (around which the plane waves fade out), the Γ point alone, Gaussian smearing of 0.02 eV and a dipole correction. Each gas is one molecule in a box, at the same cutoff. Structures were converged on r²SCAN+rVV10's own forces, to 0.03 eV/Å unless a doubt says otherwise, by our optimiser, in which a learned potential only chooses the next point. Each energy is then a single point with a search for lower electronic states, magnetic ones included. The values in HSE06-D3(BJ), rev-vdW-DF2, RPBE and ωB97M-V are such single points on r²SCAN+rVV10's structures, and not those methods' own minima or saddles. RPBE has no dispersion term, so can put a state that dispersion binds, as it does a large adsorbed molecule, far too high.", "search": "Each changed surface was searched with the potential PET-MAD-S 1.6, learned from r²SCAN without spin, with D3(BJ) added, in 144 to 480 relaxations from random starts, short hot dynamics, ligands placed anew and hops of anions. Only forms in which every ligand is whole and bonded to the reacting atom, and no other metal atom has moved by over 1.6 Å, were counted. Those counts include a deeper search, from new starts and with more moves of anions, for the surface with 2 Cl on its Ba atom and 2 F fewer and the surface without its Ba atom and 2 F. The vacancy was also searched without the limit on moves, which gained 0.1 eV at most. Molecules' shapes and spins were searched with the learned potential OrbMol-v2. DFT relaxed the lowest one or few of each, and its own lowest is given. A lower form may exist.", "crystal": "The bulk crystal is BaF₂ in the space group Fm-3m, relaxed in r²SCAN+rVV10, with a 6×6×6 mesh of k-points."}, "known_errors": ["This sort missed our check against the temperatures at which chlorosilanes and TiCl₄ begin to etch fluoride powders, which tests only an order. Over 17 cases, the energy of an atom's whole removal from one flat face in r²SCAN+rVV10 put 28 of 38 like pairs (74%) in the measured order, where the mark was 75% and chance gives 50%. Those cases rest on seven slabs, and no other ligand or sort of surface was tested.", "A search with twice the effort and another seed led DFT to a form of one of the changed surfaces over 0.1 eV lower in 11 of 46 repeated cases (by up to 1.33 eV). Those repeats were made without any deeper search. On halides, slabs with 1.5 to 2.1 times the atoms changed 12 cases' energies by 0.076 eV on average (2.1% of their mean size), and by at most 0.22. VASP, on the same structures and where it found the same total moments, changed 26 cases' energies by 0.035 eV on average (1.3% of their mean size), and by at most 0.18. A finer k-mesh changed 24 cases' energies by 0.007 eV on average (0.2% of their mean size), and by at most 0.08.", "With two or more ligands on the atom, one search alone can miss a far lower form. ", "Molecules and crystals passed our check of the changes between like cases, against measured or tabulated enthalpies, which include the vibrations that these energies lack. r²SCAN+rVV10's mean errors, with their shares of the enthalpies' mean size, were 0.17 eV (5%) for 19 sublimations of halides, 0.10 eV (9%) for 13 gaseous dimers and adducts, 0.31 eV (33%) for 9 gas reactions that each exchange two to four F for Cl (half of it from InF₃ alone) and 0.33 eV (35%) for 4 reactions that form gaseous acetylacetonates. In the first two groups its values mostly lie above the enthalpies. On r²SCAN+rVV10's structures the four shares were 4, 8, 50 and 52% in HSE06-D3(BJ); 11, 10, 39 and 46% in rev-vdW-DF2; 43, 42, 41 and 53% in RPBE; 4, 5, 35 and 24% in ωB97M-V.", "Energies are electronic ones, extrapolated to no smearing, with no zero-point, thermal or entropy terms and no spin–orbit coupling. They hold for this slab and coverage, and the slab's size wasn't varied for this case.", "These are differences between minima. No barrier was calculated, nor any decomposition of the ligands, and each gas is the one written molecule, though some would condense or form larger ones."], "values": [{"quantity": "energy to take up the last ligand from its acid", "definition": "[the surface with 1 Cl on its Ba atom and 1 F fewer] + HCl → [the surface with 2 Cl on its Ba atom and 2 F fewer] + HF", "eV": {"r²SCAN+rVV10": -0.19, "HSE06-D3(BJ)": -0.35, "rev-vdW-DF2": -0.13, "RPBE": -0.04, "ωB97M-V": -0.23}, "agreement": "The 4 methods with dispersion agree on the sign, and span 0.22 eV, or 116% of r²SCAN+rVV10's value. RPBE, without dispersion, has the same sign as r²SCAN+rVV10."}, {"quantity": "energy for the atom to leave with its ligands", "definition": "[the surface with 2 Cl on its Ba atom and 2 F fewer] → [the surface without its Ba atom and 2 F] + BaCl₂", "eV": {"r²SCAN+rVV10": 5.98, "HSE06-D3(BJ)": 6.05, "rev-vdW-DF2": 5.54, "RPBE": 4.11, "ωB97M-V": 6.2}, "agreement": "The 4 methods with dispersion agree on the sign, and span 0.66 eV, or 11% of r²SCAN+rVV10's value. RPBE, without dispersion, has the same sign as r²SCAN+rVV10."}, {"quantity": "energy for the atom to leave as its plain halide", "definition": "[the starting surface] → [the surface without its Ba atom and 2 F] + BaF₂", "eV": {"r²SCAN+rVV10": 5.99, "HSE06-D3(BJ)": 5.87, "rev-vdW-DF2": 5.5, "RPBE": 4.29, "ωB97M-V": 6.19}, "agreement": "The 4 methods with dispersion agree on the sign, and span 0.69 eV, or 12% of r²SCAN+rVV10's value. RPBE, without dispersion, has the same sign as r²SCAN+rVV10."}, {"quantity": "energy of the whole removal from this site", "definition": "[the starting surface] + 2 HCl → [the surface without its Ba atom and 2 F] + BaCl₂ + 2 HF", "eV": {"r²SCAN+rVV10": 5.5, "HSE06-D3(BJ)": 5.26, "rev-vdW-DF2": 5.19, "RPBE": 3.95, "ωB97M-V": 5.64}, "agreement": "The 4 methods with dispersion agree on the sign, and span 0.45 eV, or 8% of r²SCAN+rVV10's value. RPBE, without dispersion, has the same sign as r²SCAN+rVV10."}, {"quantity": "energy of the whole removal from the bulk crystal", "definition": "[one Ba atom's share of the bulk crystal] + 2 HCl → BaCl₂ + 2 HF", "eV": {"r²SCAN+rVV10": 3.56, "HSE06-D3(BJ)": 3.41, "rev-vdW-DF2": 3.38, "RPBE": 2.44, "ωB97M-V": 3.6}, "agreement": "The 4 methods with dispersion agree on the sign, and span 0.22 eV, or 6% of r²SCAN+rVV10's value. RPBE, without dispersion, has the same sign as r²SCAN+rVV10."}, {"quantity": "energy to take up the last ligand from another reagent", "definition": "[the surface with 1 Cl on its Ba atom and 1 F fewer] + SiCl₄ → [the surface with 2 Cl on its Ba atom and 2 F fewer] + SiFCl₃", "eV": {"r²SCAN+rVV10": -0.73, "HSE06-D3(BJ)": -0.78, "rev-vdW-DF2": -0.61, "RPBE": -0.5, "ωB97M-V": -0.75}, "agreement": "The 4 methods with dispersion agree on the sign, and span 0.17 eV, or 23% of r²SCAN+rVV10's value. RPBE, without dispersion, has the same sign as r²SCAN+rVV10."}, {"quantity": "energy of the whole removal from this site by that reagent", "definition": "[the starting surface] + 2 SiCl₄ → [the surface without its Ba atom and 2 F] + BaCl₂ + 2 SiFCl₃", "eV": {"r²SCAN+rVV10": 4.42, "HSE06-D3(BJ)": 4.39, "rev-vdW-DF2": 4.23, "RPBE": 3.03, "ωB97M-V": 4.6}, "agreement": "The 4 methods with dispersion agree on the sign, and span 0.37 eV, or 8% of r²SCAN+rVV10's value. RPBE, without dispersion, has the same sign as r²SCAN+rVV10."}], "states": {"about": "All of these are r²SCAN+rVV10's, unless a key names another method. An atom's number is its place in the cell, and a bonded neighbour is any atom within about 1.3 times the sum of the covalent radii. A slab's gap and edges are those of the whole thin slab at its k-points, surface states and underside included, so they aren't the material's own. Where a molecule has no bound empty level, its LUMO is a state of its box. The dipole is the whole cell's, and is positive where its positive end is on top. Numbers differ from state to state. Positions are those of the reacting atom, its ligands and their bonded neighbours, or of the atoms around a vacancy, with the vacuum along +z.", "each": [{"state": "the starting surface", "formula": "Ba₂₇F₅₄", "bonded_neighbours_Å": {"Ba26": "F46 2.64, F64 2.64, F66 2.64, F72 2.64, F37 2.67, F51 2.67, F59 2.68"}, "bonds_that_tie_it_to_the_surface_Å": {"Ba26": [2.64, 2.64, 2.64, 2.64, 2.67, 2.67, 2.68]}, "bader_charges_e": {"Ba26": 1.72}, "gap_eV": {"r²SCAN+rVV10": 6.94, "HSE06-D3(BJ)": 7.97}, "band_edges_from_the_vacuum_eV": {"r²SCAN+rVV10": {"highest_filled": -7.68, "lowest_empty": -0.74}, "HSE06-D3(BJ)": {"highest_filled": -8.71, "lowest_empty": -0.74}}, "dipole_e_Å": 0.0, "positions_Å": "Ba26 4.36 7.55 13.90; F37 2.18 8.80 12.99; F46 4.36 7.55 11.26; F51 6.54 8.80 12.99; F59 4.36 5.03 12.99; F64 4.36 10.06 14.69; F66 2.18 6.29 14.70; F72 6.53 6.29 14.69"}, {"state": "the surface with 1 Cl on its Ba atom and 1 F fewer", "formula": "Ba₂₇ClF₅₃", "bonded_neighbours_Å": {"Ba26": "F65 2.61, F71 2.61, F59 2.63, F46 2.64, F37 2.68, F51 2.68, Cl81 3.12"}, "bonds_that_tie_it_to_the_surface_Å": {"Ba26": [2.61, 2.61, 2.63, 2.64, 2.68, 2.68]}, "ligands'_bonds_to_metal_atoms_Å": ["Cl: Cl81–Ba24 3.12, Cl81–Ba26 3.12, Cl81–Ba27 3.12"], "rise_from_its_starting_place_Å": 0.01, "bader_charges_e": {"Ba26": 1.7, "Cl81": -0.83}, "gap_eV": {"r²SCAN+rVV10": 5.99, "HSE06-D3(BJ)": 6.6}, "dipole_e_Å": -0.31}, {"state": "the surface with 2 Cl on its Ba atom and 2 F fewer", "formula": "Ba₂₇Cl₂F₅₂", "bonded_neighbours_Å": {"Ba26": "F65 2.58, F37 2.63, F59 2.63, F46 2.66, F51 2.68, Cl80 3.10, Cl81 3.10"}, "bonds_that_tie_it_to_the_surface_Å": {"Ba26": [2.58, 2.63, 2.63, 2.66, 2.68]}, "ligands'_bonds_to_metal_atoms_Å": ["Cl: Cl80–Ba19 3.09, Cl80–Ba20 3.11, Cl80–Ba26 3.10", "Cl: Cl81–Ba24 3.08, Cl81–Ba26 3.10, Cl81–Ba27 3.11"], "rise_from_its_starting_place_Å": 0.02, "bader_charges_e": {"Ba26": 1.68, "Cl80": -0.82, "Cl81": -0.82, "sum over the ligands": -1.65}, "gap_eV": {"r²SCAN+rVV10": 5.87, "HSE06-D3(BJ)": 6.47}, "band_edges_from_the_vacuum_eV": {"r²SCAN+rVV10": {"highest_filled": -7.31, "lowest_empty": -1.44}, "HSE06-D3(BJ)": {"highest_filled": -7.93, "lowest_empty": -1.46}}, "dipole_e_Å": -0.61, "positions_Å": "Ba19 6.53 3.69 13.89; Ba20 8.78 7.59 13.91; Ba24 2.11 11.36 13.89; Ba26 4.29 7.51 13.92; Ba27 6.61 11.36 13.91; F37 2.22 8.84 13.00; F46 4.35 7.54 11.26; F51 6.48 8.77 13.04; F59 4.41 5.05 13.01; F65 2.15 6.27 14.64; Cl80 6.55 6.25 15.62; Cl81 4.33 10.10 15.62"}, {"state": "HCl", "formula": "HCl", "bonded_neighbours_Å": {"H1": "Cl2 1.28"}, "bader_charges_e": {"H1": 0.29, "Cl2": -0.29}}, {"state": "HF", "formula": "HF", "bonded_neighbours_Å": {"H1": "F2 0.92"}, "bader_charges_e": {"H1": 0.72, "F2": -0.72}}, {"state": "the surface without its Ba atom and 2 F", "formula": "Ba₂₆F₅₂", "other_starts_relaxed_by_dft_lie_higher_by_eV": [0.3, 0.53], "bonded_neighbours_Å": {"F36": "Ba22 2.51, Ba24 2.61, Ba5 2.62", "F50": "Ba20 2.52, Ba26 2.61, Ba12 2.62", "F58": "Ba25 2.57, Ba19 2.57, Ba16 2.67", "F45": "Ba16 2.54, Ba5 2.54, Ba12 2.54", "F62": "Ba24 2.49, Ba26 2.49", "Ba22": "F36 2.51, F52 2.56, F28 2.57, F65 2.59, F43 2.64, F67 2.64", "Ba20": "F50 2.52, F52 2.55, F51 2.57, F64 2.59, F69 2.64, F67 2.64", "Ba25": "F56 2.52, F61 2.56, F58 2.57, F63 2.59, F66 2.63, F43 2.64"}, "gap_eV": {"r²SCAN+rVV10": 5.94, "HSE06-D3(BJ)": 6.9}, "dipole_e_Å": 0.22, "positions_Å": "Ba20 8.79 7.68 13.81; Ba22 13.00 7.68 13.81; Ba25 15.29 3.61 13.82; F36 15.06 8.87 12.99; F45 17.43 7.53 10.93; F50 6.73 8.87 12.99; F58 17.43 4.80 13.03; F62 17.43 10.73 15.13"}, {"state": "BaCl₂", "formula": "BaCl₂", "bonded_neighbours_Å": {"Ba1": "Cl3 2.72, Cl2 2.72"}, "bader_charges_e": {"Ba1": 1.59, "Cl2": -0.8, "Cl3": -0.8}, "homo_lumo_gap_eV": {"r²SCAN+rVV10": 4.86, "HSE06-D3(BJ)": 5.09}, "positions_Å": "Ba1 7.81 9.15 7.06; Cl2 8.17 10.43 9.43; Cl3 8.01 6.45 6.73"}, {"state": "BaF₂", "formula": "BaF₂", "bonded_neighbours_Å": {"Ba1": "F3 2.21, F2 2.21"}, "bader_charges_e": {"Ba1": 1.63, "F3": -0.81}}, {"state": "SiCl₄", "formula": "SiCl₄", "bonded_neighbours_Å": {"Si1": "Cl3 2.02, Cl2 2.02, Cl5 2.02, Cl4 2.02"}, "bader_charges_e": {"Si1": 3.03, "Cl5": -0.76}}, {"state": "SiFCl₃", "formula": "SiCl₃F", "bonded_neighbours_Å": {"Si1": "F2 1.57, Cl3 2.01, Cl4 2.01, Cl5 2.01"}, "bader_charges_e": {"Si1": 3.14, "F2": -0.86, "Cl5": -0.76}}]}, "run_times": ["r²SCAN+rVV10 relaxation in our DFT code, with the learned potential PET-MAD choosing the steps, 9 runs (78 to 81 atoms): 27 to 87 s each on 16 vCPUs (AMD EPYC, Intel Xeon).", "r²SCAN+rVV10 single point in our DFT code, with a search for lower electronic states, 9 runs (78 to 81 atoms): 38 to 135 s each on 16 vCPUs (AMD EPYC, AMD EPYC 9755, Intel Xeon Platinum 8488C).", "search for low forms with the learned potential PET-MAD and D3(BJ), 7 runs (78 to 81 atoms): 634 to 1,334 s each on 16 vCPUs (AMD EPYC, Intel Xeon).", "search for low forms with the learned potential PET-MAD and D3(BJ) (81 atoms): 1,353 s on 32 vCPUs (AMD EPYC).", "rev-vdW-DF2 single point in our DFT code, with a search for lower electronic states, 5 runs (78 to 81 atoms): 28 to 90 s each on 16 vCPUs (AMD EPYC, Intel Xeon).", "RPBE single point in our DFT code, with a search for lower electronic states, 5 runs (78 to 81 atoms): 19 to 59 s each on 16 vCPUs (AMD EPYC, AMD EPYC 9755, Intel Xeon).", "HSE06-D3(BJ) single point in our DFT code, with a search for lower electronic states, 2 runs (78 to 81 atoms): 11 to 14 s each on one H200.", "ωB97M-V single point in our DFT code, with a search for lower electronic states, 3 runs (78 to 81 atoms): 24 to 29 s each on one H200.", "HSE06-D3(BJ) single point in our DFT code, with a search for lower electronic states (81 atoms): 295 s on 16 vCPUs (Intel Xeon 6975P-C).", "ωB97M-V single point in our DFT code, with a search for lower electronic states (81 atoms): 752 s on 16 vCPUs (Intel Xeon 6975P-C).", "HSE06-D3(BJ) single point in our DFT code, with a search for lower electronic states, 2 runs (78 to 81 atoms): 15 s each on one H100.", "ωB97M-V single point in our DFT code, with a search for lower electronic states (81 atoms): 26 s on one H100.", "search for a molecule's low forms with the learned potential OrbMol-v2, 6 runs (2 to 5 atoms): 9 to 18 s each on 8 vCPUs (AMD EPYC, Intel Xeon).", "r²SCAN+rVV10 relaxation of a molecule in our DFT code, with the learned potential OrbMol-v2 choosing the steps, 6 runs (2 to 5 atoms): 12 to 22 s each on 16 vCPUs (AMD EPYC).", "r²SCAN+rVV10 single point of a molecule in our DFT code, with a search for lower electronic states, 6 runs (2 to 5 atoms): 31 to 100 s each on 8 vCPUs (AMD EPYC, Intel Xeon).", "rev-vdW-DF2 single point of a molecule in our DFT code, with a search for lower electronic states, 6 runs (2 to 5 atoms): 18 to 42 s each on 8 vCPUs (AMD EPYC, AMD EPYC 9755).", "RPBE single point of a molecule in our DFT code, with a search for lower electronic states, 6 runs (2 to 5 atoms): 9 to 15 s each on 8 vCPUs (AMD EPYC, AMD EPYC 9755).", "HSE06-D3(BJ) single point of a molecule in our DFT code, with a search for lower electronic states, 6 runs (2 to 5 atoms): 17 to 29 s each on 8 vCPUs (AMD EPYC).", "ωB97M-V single point of a molecule in our DFT code, with a search for lower electronic states, 6 runs (2 to 5 atoms): 58 to 99 s each on 8 vCPUs (AMD EPYC).", "r²SCAN+rVV10 single point of the bulk crystal in our DFT code, with a search for lower electronic states (3 atoms): 4 s on 16 vCPUs (AMD EPYC).", "rev-vdW-DF2 single point of the bulk crystal in our DFT code, with a search for lower electronic states (3 atoms): 3 s on 16 vCPUs (AMD EPYC).", "RPBE single point of the bulk crystal in our DFT code, with a search for lower electronic states (3 atoms): 4 s on 16 vCPUs (AMD EPYC).", "HSE06-D3(BJ) single point of the bulk crystal in our DFT code, with a search for lower electronic states (3 atoms): 32 s on 16 vCPUs (AMD EPYC).", "ωB97M-V single point of the bulk crystal in our DFT code, with a search for lower electronic states (3 atoms): 19 s on one H200."]}